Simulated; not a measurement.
{"fragment": "CH3C(CH)NCHCHNC(CH)CH3", "formula": "C8H10N2", "face": "NiAl(110)", "about": "Part of a network of reactions for the thermal atomic layer deposition of NiAl on itself. The slab was cut from the crystal at rev-vdW-DF2's lattice (a = 2.881 Å), and is 6.2 Å thick, with its lowest 50% of atoms held and Al and Ni outermost. In rev-vdW-DF2 it had the lowest surface energy of 8 endings of 5 low-index faces that aren't polar, each in its smallest cell, at chemical potentials midway between those of the film's equilibria with its two neighbouring solids. In rev-vdW-DF2's tests of this slab with Cl, CO and an adatom, a finer k-mesh than the energies' moved an energy of adsorption by up to 0.02 eV (1.2%), a wider cell (where the site was the same) by 0.01 eV (1.1%), and more held layers by 0.04 eV (2.9%), where the percentages are of those energies' mean size.", "method": "Plane-wave PAW DFT. rev-vdW-DF2 made the structures and vibrations, from starts that learned potentials proposed, and r²SCAN+rVV10, optB88-vdW and RPBE are single points on those structures. optB88-vdW is close kin to rev-vdW-DF2, so their agreement shows little, and RPBE has no dispersion, so it binds large fragments too weakly. A star marks what is adsorbed. Each fragment is alone in its cell on a clean face, where a film that grows is crowded and rough. Energies are electronic, with no zero-point energy unless they say so. The slab is Al56Ni56, with its lowest 56 atoms held, in a cell of 1.64 nm² by 25 Å, with a dipole correction. Its k-mesh is 2×2 shifted for structures and 3×3 for energies, which are extrapolated from a Gaussian smearing of 0.2 eV. Each energy had a search for lower electronic states. rev-vdW-DF2's also tested for a magnet, and the other methods have spin only where it found one. Free molecules and solids were relaxed in rev-vdW-DF2 too, in cells and meshes of their own, and each method has one cutoff for them and the slab. Atoms count as bonded within 1.22 times the sum of their covalent radii plus 0.1 Å, and hollows of different stacking aren't told apart. Wavenumbers are with the slab held still, so by the reduced mass the stretch of a bond to one of its atoms is too low, by up to about half where that atom is much the lighter.", "search": "The learned potential PET-MAD relaxed 112 starts, which were made by docking it at random sites. It then tried 96 changes to the lowest. Another learned potential relaxed 144 more starts. DFT relaxed 4 of the proposed structures.", "known_errors": ["Against 9 binding energies of H, O and small molecules on Ru, Rh and Ir, derived from measurements, the mean absolute error was 0.33 eV (29% of the mean size) in rev-vdW-DF2, 0.49 (43%) in r²SCAN+rVV10, 0.33 (29%) in optB88-vdW and 0.29 (25%) in RPBE. In rev-vdW-DF2, all of them were too strong. RPBE's error is mostly that of NH₃ and two alkanes, which it binds too weakly or not at all. In rev-vdW-DF2, 7 differences between them of over 0.2 eV (0.61 on average) were 25% off, and 100% had the right sign. So rev-vdW-DF2 missed our pass mark (0.2 eV and 25%, with differences under 50% off and 85% right in sign). Trends between faces are barely tested. No measured case had a halogen, a precursor or a large ligand, or was on Mo or a compound.", "A random 75 early fragments were searched again, about three times as hard and from another seed. In rev-vdW-DF2 that found a state over 0.1 eV lower (3% of a mean formation energy) in 6 of them, by at most 0.8 eV. The larger ones among them had had about 50 to 65 starts on PET-MAD, where later ones have 112."], "first_starts_that_became_something_else_on_PET-MAD": {"cyclo[C(CH3)CHCH(NC(CH)(CH3))CHN]*": 5, "cyclo[C(CH3)CHCHC(CH3)NCHCHN]*": 3, "cyclo[C(CH3)CHN(C(CH)(CH3))CHCHN]*": 3, "cyclo[C(CH3)CHN(CHCHNC(CH)(CH3))]*": 1, "others": 4}, "formation_energy_eV": {"reaction": "8 CH4(g) + 2 NH3(g) → CH3C(CH)NCHCHNC(CH)CH3* + 14 H2(g)", "rev-vdW-DF2": 8.73, "r²SCAN+rVV10": 9.82, "optB88-vdW": 8.48, "RPBE": 11.85, "range": "3.37 eV, 35% of their mean size (1.34 eV without RPBE)", "signs": "agree"}, "in_rev-vdW-DF2": {"bonded": "C to 1 Al and 1 Ni (×2); N to 1 Al (×2)", "bonds_to_the_slab_Å": {"C1–Ni(s)": [2.0], "C1–Al(s)": [2.09], "N8–Al(s)": [1.94], "N13–Al(s)": [1.94], "C15–Ni(s)": [2.0], "C15–Al(s)": [2.09]}, "own_bonds_Å": {"C1–C3": 1.41, "C3–C4": 1.5, "C3–N8": 1.35, "N8–C9": 1.4, "C9–C11": 1.36, "C11–N13": 1.4, "N13–C14": 1.35, "C14–C15": 1.41, "C14–C17": 1.5}, "bader_charge_e": -2.36, "bader_charges_e": {"C1": -0.73, "C3": 0.47, "C4": 0.02, "N8": -1.4, "C9": 0.36, "C11": 0.36, "N13": -1.4, "C14": 0.47, "C15": -0.73, "C17": 0.02}, "work_function_eV": {"clean": 4.87, "with_it": 4.01}, "d_band_centre_of_the_bonded_atoms_when_clean_eV": -1.54, "largest_move_of_a_slab_atom_Å": 0.16, "poses_and_their_eV_above_it_on_the_structures_mesh": [["C to 1 Al and 1 Ni (×2); N to 1 Al (×2)", 0.0], ["C to 1 Al and 1 Ni; N to 1 Al (×2); C to 1 Al and 2 Ni", 0.16], ["C to 1 Al and 2 Ni; C to 1 Ni (×4); N to 1 Al; N to 1 Al and 1 Ni; C to 1 Al and 1 Ni", 0.17], ["C to 1 Al and 1 Ni (×2); N to 1 Al; N to 1 Al and 1 Ni; C to 1 Ni", 0.35]], "structure_Å": "C1 0.00 0.00 1.56; H2 -0.95 -0.07 2.10; C3 1.10 0.01 2.44; C4 0.90 -0.23 3.91; H5 1.32 -1.21 4.20; H6 1.43 0.53 4.51; H7 -0.16 -0.23 4.16; N8 2.35 0.23 1.97; C9 3.46 0.12 2.82; H10 3.44 -0.68 3.56; C11 4.57 0.90 2.81; H12 5.33 0.66 3.56; N13 4.83 1.99 1.97; C14 5.44 3.09 2.44; C15 5.82 4.13 1.56; H16 6.20 5.00 2.10; C17 5.74 3.20 3.91; H18 4.85 2.96 4.51; H19 6.53 2.49 4.20; H20 6.09 4.21 4.16; Al(s) 0.11 -1.47 0.08; Ni(s) -0.04 1.08 -0.12; Al(s) 2.47 0.24 0.04; Al(s) 4.78 1.88 0.04; Al(s) 7.17 3.54 0.08; Ni(s) 4.82 4.53 -0.12"}, "run_times": ["a search for a fragment's poses with the learned potential PET-MAD (132 atoms): 1,698 s on 16 vCPUs (AMD EPYC).", "relaxations with a learned potential, and not DFT (132 atoms): 37 s on one shared H100.", "rev-vdW-DF2 relaxation of a slab, 5 runs (112 to 132 atoms): 39 to 505 s each on 16 vCPUs (AMD EPYC, Intel Xeon).", "rev-vdW-DF2 single point on a slab, with a search for lower electronic states, 3 runs (112 to 132 atoms): 30 to 568 s each on 16 vCPUs (AMD EPYC).", "r²SCAN+rVV10 single point on a slab, with a search for lower electronic states, 2 runs (112 to 132 atoms): 181 to 351 s each on 16 vCPUs (AMD EPYC).", "optB88-vdW single point on a slab, with a search for lower electronic states, 2 runs (112 to 132 atoms): 49 to 121 s each on 16 vCPUs (AMD EPYC).", "RPBE single point on a slab, with a search for lower electronic states, 2 runs (112 to 132 atoms): 39 to 85 s each on 16 vCPUs (AMD EPYC).", "rev-vdW-DF2 force constants of an adsorbate by finite differences in the DFT code, 4 runs (132 atoms): 1,073 to 1,162 s each on 16 vCPUs (AMD EPYC)."]}